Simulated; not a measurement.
{"subject": "Diffusion of one Ta adatom on monolayer 1T-PtSe₂", "series": ["Adatoms on monolayer 1T-PtSe₂, in which the adatom changes", "Ta adatoms on free-standing monolayers, in which the monolayer changes"], "substrate": "The cell has Pt₁₆Se₃₂ and one adatom, in 14.74 × 14.74 Å at 60°, and is 18.2 Å high. The sheet is free-standing, with no atom held, and its unstrained r²SCAN+rVV10 lattice constant is 3.684 Å. The clean slab was relaxed in each semilocal method, also from one random shake, which found nothing lower by over 0.02 eV.", "method": {"r²SCAN+rVV10": "Plane-wave PAW in the DFT code, with a cutoff of 570 eV (the middle of a smooth one), 2 × 2 k-points centred on Γ, Gaussian smearing of 0.01 eV extrapolated to zero, and a dipole correction. Spin is collinear, with a free moment. Each site and saddle is converged to 0.03 eV/Å on DFT's own forces, and each saddle's DFT curvature along its path is negative or nearly zero, unless a doubt says otherwise. Forces had an SCF tolerance of 1e-6 eV an atom, which is looser than the default. Each energy had the default, and the program's search for lower electronic states.", "rev-vdW-DF2": "Converged in the same way at its own lattice constant (+0.9%), with a cutoff of 420 eV. Its points began at r²SCAN+rVV10's, and it had no search of its own for other sites or paths.", "PBEsol": "Converged in the same way at its own lattice constant (+0.4%), with a cutoff of 420 eV. Its points began at r²SCAN+rVV10's, and it had no search of its own for other sites or paths.", "HSE06+D3(BJ)": "Single points on r²SCAN+rVV10's structures, at 420 eV, with the search for lower electronic states. D3 has its published weights, under which its coefficients can jump along a path, so the barriers are HSE06's without it. Only each route's highest saddle was repeated.", "search": "The learned potential PET-MAD-S v1.6.0 and then PET-OMat-S v1.0.0, corrected to this case's 29 r²SCAN+rVV10 points, proposed the structures. From 8 unlike places it found 0 sites and traced 0 paths between sites. Exchange with the surface's atoms isn't covered. Every energy here is DFT's, but which sites a saddle joins, and the stability of each point in other directions, rest on that corrected potential.", "left_out": "The energies have no zero-point or thermal part, and no spin–orbit coupling. The cell is neutral, and the surface has no defects but those named."}, "known_errors": ["Against 87 measured barriers on flat faces, mostly of metals, r²SCAN+rVV10's median error is 26% (0.08 eV), more often too high than too low, which misses our mark of 20%. Between cases that share an adatom or a substrate and differ by over 0.1 eV, it has the right order in 169 of 186 pairs, with a mean error of 47% of the mean difference. The measurements have errors too, and those of different laboratories sometimes differ severalfold. Only 9 of them aren't on metals (Ge(001), Si(001), TiO2(110), graphene), and there the median error is 31% (0.09 eV), or 26% in PBEsol.", "Against 26 measured adsorption energies of metal atoms, nearly all on metals, r²SCAN+rVV10's median error is 26% (0.53 eV; always guessing the measured median gives 15%), and it binds too strongly in 21. That misses our mark of 10%.", "A harder search from other starts, begun on another potential, was made for 10 random cases of this sort. It changed 1 of 8 barriers by over 0.03 eV (+0.03 eV), and 1 more had a value in only one of the searches. Rearranged structures are only met by chance, and it met one over 0.1 eV below the usual search's lowest in none of those cases. In one its lowest site was 0.4 eV (15%) higher.", "In 5 random cases on sheets, a wider cell changed barriers by a mean of 0.01 eV (2% of their mean size) and at most 0.02 eV, and adsorption energies by a mean of 0.03 eV (1% of their mean size) and at most 0.08 eV. In 1 case the larger cell gave no barrier."], "meanings": "An adsorption energy is from the clean slab and the free atom, and is negative where the atom binds. A barrier for hopping is the highest saddle on the lowest route that was found from the adatom's lowest site to a copy of it, less that site's energy. A structure counts as rearranged, and not as a site, if an atom of the slab has left its place, or if the adatom lies over 2 Å below where it would touch the slab from above (by covalent radii).", "doubts": ["Some of these results are doubtful; see the notes after them."], "energies_eV": {"adsorption energy in the rearranged structure": {"r²SCAN+rVV10": -7.501, "rev-vdW-DF2": -7.473, "PBEsol": -7.834, "HSE06+D3(BJ)": -7.249}}, "not_found": ["r²SCAN+rVV10 has no barrier for hopping in the easiest direction, as the starts that were followed sank or reacted on the learned potential. That is no proof that DFT has no site on the surface."], "agreement_between_methods": ["They agree on the sign of each energy that more than one of them gives."], "sites_and_saddles_in_r²SCAN+rVV10": {"rearranged structure": {"nearest_neighbours_A": "1 Se at 2.29, 3 Pt at 2.48", "height_over_the_clean_slab's_outermost_atom_A": -0.23, "most_displaced_atom_of_the_slab": "Se, by 2.06 Å, with its neighbours 1 Ta at 2.29 Å", "adatom's_Bader_charge_e": 1.81, "adatom's_Hirshfeld_moment_muB": 0.1, "cell's_moment_muB": 1.0, "atoms_around_the_adatom_A": "Ta 0.00 0.00 0.00; Se 0.01 0.00 2.29; Pt 1.93 -1.11 -1.10; Pt 0.00 2.22 -1.10; Pt -1.93 -1.11 -1.10; Se -1.83 1.06 -2.39; Se 0.00 -2.11 -2.39; Se 1.83 1.06 -2.39; Se -1.84 3.24 0.22; Se 1.88 -3.21 0.22; Se -3.73 -0.02 0.22; Se 1.84 3.24 0.22; Se 3.73 -0.02 0.22; Se -1.88 -3.21 0.22"}}, "clean_surface": {"band_edges_on_a_Γ_centred_3x3_mesh_from_the_vacuum_eV": {"r²SCAN+rVV10": [-5.95, -4.36], "HSE06+D3(BJ)": [-6.08, -4.12]}, "the_same_at_the_k_points_of_the_adatom's_runs,_which_can_miss_the_edges": {"r²SCAN+rVV10": [-5.95, -4.35], "HSE06+D3(BJ)": [-6.08, -4.12]}}, "free_atom": {"moment_muB": {"r²SCAN+rVV10": 3.0, "rev-vdW-DF2": 3.0, "PBEsol": 3.0, "HSE06+D3(BJ)": 3.0}}, "notes_on_the_results": {"doubts": ["In r²SCAN+rVV10 the rearranged structure has partly filled or nearly touching levels, so the energy and moment there may depend on the cell and the k-mesh, and no polaron was sought.", "For the rearranged structure, the program warned in HSE06+D3(BJ) that the gap may close between the k-points.", "In HSE06+D3(BJ) the rearranged structure has partly filled or nearly touching levels, so the energy and moment there may depend on the cell and the k-mesh, and no polaron was sought."]}, "run_times": ["r²SCAN+rVV10 scan of a sheet's lattice constant in the DFT code (3 atoms): 21 s on 8 vCPUs (AMD EPYC).", "r²SCAN+rVV10 relaxation of a clean slab (48 atoms): 189 s on 16 vCPUs (AMD EPYC).", "search for sites and paths on the learned potential PET-MAD-S v1.6.0 (49 atoms): 189 s on 8 vCPUs (AMD EPYC).", "r²SCAN+rVV10 single points that steer the search in the DFT code, 4 runs (49 atoms): 19 to 31 s each on one H100.", "search for sites and paths on the learned potential PET-OMat-S v1.0.0, corrected to the DFT points so far, 3 runs (49 atoms): 42 to 987 s each on 8 vCPUs (AMD EPYC, Intel Xeon).", "r²SCAN+rVV10 points that settle a minimum, and its search for lower states, in the DFT code, 2 runs (49 atoms): 60 s each on one H100.", "r²SCAN+rVV10 points that settle a saddle, and its search for lower states, in the DFT code, 2 runs (49 atoms): 73 to 81 s each on one H100.", "r²SCAN+rVV10 single point of a clean slab, with the search for lower states, in the DFT code (48 atoms): 529 s on 16 vCPUs (Intel Xeon).", "r²SCAN+rVV10 states of a free atom in the DFT code (1 atoms): 64 s on 8 vCPUs (AMD EPYC).", "r²SCAN+rVV10 single point of a clean slab, for its band edges, in the DFT code (48 atoms): 19 s on 32 vCPUs (Intel Xeon).", "rev-vdW-DF2 scan of a sheet's lattice constant in the DFT code (3 atoms): 20 s on 8 vCPUs (AMD EPYC).", "rev-vdW-DF2 relaxation of a clean slab, 2 runs (48 atoms): 35 to 145 s each on 16 vCPUs (Intel Xeon, Intel Xeon Platinum 8488C).", "rev-vdW-DF2 single point of a clean slab, with the search for lower states, in the DFT code (48 atoms): 95 s on 16 vCPUs (Intel Xeon).", "rev-vdW-DF2 states of a free atom in the DFT code (1 atoms): 31 s on 8 vCPUs (AMD EPYC).", "rev-vdW-DF2 points that settle a minimum, and its search for lower states, in the DFT code (49 atoms): 31 s on one H100.", "PBEsol scan of a sheet's lattice constant in the DFT code (3 atoms): 13 s on 8 vCPUs (AMD EPYC).", "PBEsol relaxation of a clean slab, 2 runs (48 atoms): 21 to 378 s each on 16 vCPUs (AMD EPYC, Intel Xeon).", "PBEsol single point of a clean slab, with the search for lower states, in the DFT code (48 atoms): 104 s on 16 vCPUs (Intel Xeon).", "PBEsol states of a free atom in the DFT code (1 atoms): 16 s on 8 vCPUs (AMD EPYC).", "PBEsol points that settle a minimum, and its search for lower states, in the DFT code (49 atoms): 28 s on one H100.", "HSE06+D3(BJ) single point of a clean slab, with the search for lower states, in the DFT code (48 atoms): 36 s on one H100.", "HSE06+D3(BJ) states of a free atom in the DFT code (1 atoms): 51 s on 8 vCPUs (AMD EPYC).", "HSE06+D3(BJ) single point of a clean slab, for its band edges, in the DFT code (48 atoms): 9 s on one H100.", "HSE06+D3(BJ) single points, with the search for lower states, in the DFT code (49 atoms): 63 s on one H100."]}